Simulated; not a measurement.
{"material": "amorphous As₁₁Se₆₁Te₂₈", "nominal_atomic_percent": {"As": 11.0, "Se": 61.0, "Te": 28.0}, "how_its_cells_were_made": "A learned potential (a NEP) cooled 6 melts of about 100 atoms (starting temperature 1200 K) at 0.7 K/ps, under 0.3 GPa, and another, PET-MAD, annealed them. VASP, in r²SCAN+rVV10 without spin, then relaxed each glass's atoms and volume at 0 K. The melts were cooled under a load, which was chosen to bring six trial glasses near their measured densities. So fast a quench leaves more disorder than a real glass has, and the composition may really crystallise or unmix.", "cell": "Number 3 of 6. One cell's values scatter about the glass's.", "atoms_in_the_cell": {"As": 10, "Se": 60, "Te": 28}, "structure": {"method": "A learned potential's quench, last relaxed in r²SCAN+rVV10 by our DFT code.", "cubic_cell_side_angstrom": 14.52, "positions_angstrom": {"As": [[8.79, 12.91, 10.35], [8.07, 6.38, 2.89], [8.39, 0.55, 12.93], [8.62, 4.15, 5.53], [12.69, 6.76, 9.0], [12.99, 3.65, 1.69], [1.72, 12.61, 1.86], [3.25, 12.4, 12.51], [13.16, 10.85, 9.5], [9.8, 1.25, 4.19]], "Se": [[11.23, 6.53, 13.77], [1.19, 5.59, 9.24], [6.47, 5.98, 8.64], [9.96, 7.81, 3.52], [7.88, 10.79, 9.61], [4.61, 7.88, 1.34], [5.76, 5.94, 12.62], [10.32, 12.04, 13.78], [8.35, 14.27, 8.33], [10.2, 9.88, 12.79], [13.46, 8.14, 10.79], [11.6, 10.12, 7.77], [12.04, 4.85, 10.35], [13.0, 13.04, 8.29], [7.64, 5.53, 14.0], [11.41, 0.65, 6.06], [3.55, 8.54, 7.99], [0.13, 11.04, 4.7], [0.64, 2.6, 2.77], [10.43, 3.64, 4.03], [8.82, 12.98, 5.03], [2.18, 0.02, 0.44], [4.39, 10.8, 11.16], [6.85, 1.42, 8.99], [7.87, 1.89, 5.54], [9.93, 4.42, 7.59], [11.37, 11.88, 2.6], [13.59, 3.85, 6.37], [7.8, 14.47, 0.7], [4.89, 3.71, 5.42], [6.99, 13.52, 11.77], [6.26, 3.39, 1.75], [2.79, 8.66, 2.62], [9.1, 11.5, 3.24], [1.08, 5.26, 4.8], [2.08, 14.11, 3.91], [4.96, 4.24, 9.27], [1.65, 8.34, 13.57], [6.5, 7.33, 4.48], [0.62, 13.87, 8.99], [13.98, 13.36, 1.38], [12.32, 12.9, 12.87], [3.39, 14.25, 10.97], [0.73, 10.35, 8.38], [4.73, 9.46, 14.08], [0.74, 4.5, 11.29], [10.67, 5.09, 0.98], [4.51, 0.32, 0.49], [7.05, 2.54, 12.64], [8.86, 7.59, 7.28], [11.8, 1.41, 1.94], [0.88, 11.89, 12.07], [1.43, 12.69, 5.72], [13.74, 3.19, 13.95], [7.78, 7.52, 0.76], [13.51, 7.95, 2.65], [14.46, 6.82, 14.01], [0.44, 1.64, 8.89], [0.55, 2.04, 6.49], [5.66, 11.33, 6.83]], "Te": [[6.48, 11.07, 0.48], [0.59, 5.99, 1.92], [3.29, 4.44, 7.39], [3.67, 5.19, 13.89], [12.8, 7.58, 5.02], [12.05, 0.41, 11.33], [9.99, 5.72, 11.68], [10.43, 8.27, 9.2], [11.46, 2.46, 13.01], [4.75, 1.65, 2.76], [4.04, 10.25, 4.26], [13.82, 0.57, 3.38], [8.27, 2.99, 10.46], [5.82, 13.51, 5.69], [4.42, 5.87, 4.12], [5.31, 7.95, 9.71], [4.06, 0.41, 7.31], [4.91, 12.19, 2.47], [7.83, 9.71, 11.94], [1.6, 8.36, 9.82], [4.22, 12.62, 9.04], [12.31, 12.1, 5.03], [0.42, 10.55, 14.15], [11.64, 2.5, 7.78], [8.54, 2.19, 1.63], [9.09, 9.43, 5.29], [2.77, 3.23, 12.2], [0.86, 7.47, 6.05]]}}, "density": {"method": "The volume that VASP's r²SCAN+rVV10 gave after the learned potential's quench.", "known_error": "It was about 4% under the measured density in 32 chalcogenide glasses and films.", "g_per_cm3": 4.91}, "thermal_conductivity": {"method": "Calculated by the harmonic theory of Allen and Feldman, in r²SCAN+rVV10 without spin, by our plane-wave PAW DFT code. That relaxed the cell's atoms again at its volume, to 0.003 eV/Å, and found its force constants by perturbation theory, at 300 eV and Γ. They were interpolated to 4×4×4 wavevectors. The long-ranged forces of the Born charges are left out in this cell, where the filled and empty levels at that k-point, which may be a defect's, lie within 0.5 eV, and the levels there are smeared by 0.05 eV. A mode's diffusivity sums its couplings to the others by the heat flux, and we gave that sum's delta function a Gaussian's standard deviation of 0.31 meV, which is four spacings of the lower half of the modes. The modes have Bose–Einstein statistics, and the structure is frozen at every temperature. Anharmonicity, the long free paths of sound waves, any electrons' heat and a film's interfaces are left out.", "known_error": "It usually reads low, and it failed its check on changes. For about 35 chalcogenide glasses and films at room temperature, it gave a median of about 0.75 of the measured value, and 0.6 to 1.15 for eight in ten. Most bulk selenides read about 0.7, as did Ge₂Sb₂Te₅, the best-measured film, while one laboratory's films and two Te-rich glasses mostly read high. It followed the changes among bulk Ge–Ga–Se glasses, but among like tellurides it did worse than assuming none. Other temperatures are unchecked, and many such glasses soften or crystallise below 600 K.", "at_300_k_w_per_m_k": 0.134, "along_x_y_and_z_at_300_k_w_per_m_k": [0.133, 0.138, 0.13], "by_temperature_w_per_m_k": {"100 K": 0.126, "150 K": 0.13, "200 K": 0.132, "250 K": 0.133, "300 K": 0.134, "400 K": 0.134, "500 K": 0.135, "600 K": 0.135}}, "run_times": ["r²SCAN+rVV10 relaxation, perturbation theory and Allen–Feldman sums in our DFT code (98 atoms): 995 s on 16 vCPUs (AMD EPYC)."]}